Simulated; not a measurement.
{"formula": "ZnSnP14", "space_group": "Pnma", "property": "point defect", "of": {"defect": "As on P's site", "site": ["P", "8d", 0.1434, 0.0523, 0.1242]}, "method": {"name": "HSE06 supercell at one k-point, with the atoms held where r²SCAN left them after a search in PBEsol, and corrected for its size", "program": "VASP 6.6.1, with our DFT code for the band gap and the permittivities, and pydefect 0.10.1 for the correction", "known_error": "This sort of defect wasn't checked systematically, but donors' levels deeper than 0.1 eV were 0.3 eV from measured ones on average, and anion vacancies' 0.5 eV."}, "notes": ["VASP then ran HSE06 on one of the defect's structures and on the perfect cell, with the atoms held. Those are the states that were stable in r²SCAN or might become so, and the hybrid hasn't tested any other charge. The valence-band top is the perfect cell's highest level, moved by r²SCAN's step from its k-point to the true top, and the gap of 1.9 eV is HSE06's by our DFT code. These values leave out spin–orbit coupling, which hardly changes the ground state's gap.", "An electron that might trap itself beside it wasn't sought. Only the nearest neighbours are listed, so longer bonds may be left out.", "The remaining notes are on the crystal's structure and ground state.", "The gap in r²SCAN is typically 20 to 30% too narrow, by our tests."], "values": {"host_band_gap_eV": 1.89, "stable_charges": [0], "transition_levels": []}, "structure": {"cell": {"a": 12.928, "b": 9.809, "c": 10.717}, "sites": [["Zn", "4c", 0.1728, 0.25, -0.0061], ["Sn", "4c", 0.3252, 0.25, 0.5936], ["P", "4c", 0.0262, 0.25, 0.8453], ["P", "4c", 0.0951, 0.25, 0.3946], ["P", "4c", 0.3168, 0.25, 0.8468], ["P", "4c", 0.4516, 0.25, 0.2228], ["P", "8d", 0.0239, 0.5776, 0.8521], ["P", "8d", 0.0573, 0.0825, 0.7135], ["P", "8d", 0.0874, 0.5773, 0.4101], ["P", "8d", 0.1434, 0.0523, 0.1242], ["P", "8d", 0.1869, 0.0785, 0.3204]], "relaxed_in": "r²SCAN", "starting_structure": "a calculated one from the Materials Project"}, "ground_state": {"method": "r²SCAN", "program": "our DFT code", "energy_above_hull_meV_per_atom": 0, "magnetic_order": "none"}, "notes_on_the_results": {"notes": ["Charges from +2 to −2 were calculated, in a supercell of 64 atoms whose images lie 9.8 Å apart. There, at one mean-value k-point, away from Γ, VASP relaxed 17 defect structures with PBEsol, and then, with r²SCAN, the best at each charge that the defect held. A relaxation stops, often at its first step in the second functional, once it is predicted to gain under 4 meV more in the first or 8 meV in the second, and that gain is counted. One that runs out of steps may have up to 50 meV left. The size correction (after Kumagai and Oba) uses a static permittivity of 9 to 29 by axis. Of three sites it is on the one that is lowest at a charge of 0, by 0.07 and 0.11 eV in PBEsol. Its other charges were started only there, and on another site its levels may differ. Of the nine sites that P has, only three were calculated.", "The defect is neutral at every Fermi level, with no level found in the gap. No positive state was found to be stable in the gap. No negative state was found to be stable in the gap.", "Counting from the valence-band top, the study from r²SCAN's energies, in the same gap, has no level in the gap.", "At a charge of 0, it has 2 P at 2.32 Å and 1 Zn at 2.50 Å, where P had 2 P at 2.19 Å and 1 Zn at 2.42 Å."]}, "run_times": {"this_property": ["Our DFT code, r²SCAN single point (64 atoms, 8 k-points): 13 s on 16 vCPUs (AMD EPYC).", "Our DFT code, HSE06 single point with band energies (64 atoms, 4 k-points, bands at 1 k-point): 4.7 min on 32 vCPUs (AMD EPYC).", "Our DFT code, r²SCAN single point with band energies (64 atoms, 3×3×3 k-mesh, bands at 4 k-points): 23 s on 16 vCPUs (AMD EPYC).", "Our DFT code, r²SCAN DFPT Γ-point phonons, permittivity and Born charges with their ground state (64 atoms, 24 k-points, further k-points of its own for the field's response): 15 min on 16 vCPUs (AMD EPYC).", "Our DFT code, r²SCAN DFPT Γ-point phonons with their ground state (64 atoms, 72 k-points): 50 min on 16 vCPUs (AMD EPYC).", "pydefect, finite-size charge corrections, 12 runs: 2 to 3 s each on 4 vCPUs (AMD EPYC), summing to 35 s.", "Its runs, timed or not, include those on the perfect crystal, and the semilocal search for the defect's structures."]}}